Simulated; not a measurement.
{"material": "amorphous SiO₂/largely crystalline HfO₂ with an oxide layer of 75% Ga and 25% Sm", "family": "dipole layers between amorphous silica and largely crystalline hafnia", "design": {"dopant": "Ga", "codopant": "Sm", "share": 25}, "added_cations_1e14_per_cm2": {"Ga": 5.44, "Sm": 1.81}, "method": "Learned potentials made this structure. NEP89 quenched the two films, and PET-MAD relaxed them, and then, with every mass set to 25 u, melted the middle of the stack at 5000 K, held it at 3200 K for 4.5 ps, cooled it to 1400 K in 9 ps and then to 100 K, and relaxed it. r²SCAN in our DFT code at 500 eV (PAW, Γ point, dipole correction) then relaxed it for up to 12 steps, towards 0.12 eV/Å. Atoms tagged 0 stayed where the potentials put them, and those tagged 2 moved as one body. The undoped stacks' and crystalline oxides' values were calculated beforehand in our DFT code, with the same PAW files. A threshold shift is the vacuum step of a blank, which is the same stack with a layer of HfO₂, less this stack's. The learned potential is poor for open 4f shells, so it melted Y in place of Sm, and only the DFT relaxation tells the two apart. There Sm is trivalent, with its 4f electrons held in the core, so their levels are left out of the gap.", "check_against_measurements": "This method missed its check: for six elements, differences between mean shifts were 0.32 V off, where 0.25 was allowed and predicting no change gives 0.44. That supports a large change's direction, and not its size. The other quantities are unchecked. No measured shift was compared for Ga. No measured shift was compared for Sm.", "limits": "There is no silicon channel, gate metal or fixed charge, and the layer was put at the interface by hand. The potentials have no explicit long-range electrostatics. PET-MAD's energies favour large dipoles more than r²SCAN's do, so it probably exaggerates differences between layers. The slab's free faces can set its gap. The melt's height is fixed by an assumed volume for each oxide, which the added thickness mostly repeats.", "note": "This is one small glass. Its step scatters from glass to glass by 0.6 to 1.2 V, depending on the layer, so only the mean of many is a prediction. A state's shares are as our DFT code divides it among the atoms, and another division would give other shares.", "caution": "Some of these results are doubtful; see the notes after them.", "zero_of_the_shifts": "The blank only adds HfO₂ to HfO₂, which should shift nothing, yet its vacuum step lies 0.26 ± 0.05 V from that of the stack with no layer, for an unknown cause. So the zero of these shifts is unsure by about that much, and those from the blank were mostly more negative than the measured ones. This layer's mean shift is negative from the blank and positive from the stack with no layer, so the calculation doesn't show which way it moves a threshold.", "threshold_shift_of_all_cells_V": {"mean": -0.118, "standard_error": 0.086, "cells": 127, "mean_from_the_stack_with_no_layer": 0.145}, "r2SCAN": {"vacuum_step_hafnia_less_silica_eV": -0.328, "slab_gap_eV": 4.249, "highest_filled_state_shares": {"O": 0.95, "Si": 0.0, "Hf": 0.05, "Ga": 0.0, "Sm": 0.0}, "lowest_empty_state_shares": {"O": 0.66, "Si": 0.12, "Hf": 0.11, "Ga": 0.09, "Sm": 0.02}, "threshold_shift_V": -1.53, "largest_force_left_eV_per_angstrom": 0.247, "dopants": {"Ga": {"effective_coordination_number": 4.35, "oxygen_bond_angstrom": 1.887, "share_of_its_oxygens_on_Si": 0.17, "share_of_its_oxygens_on_Hf": 0.83}, "Sm": {"effective_coordination_number": 5.4, "oxygen_bond_angstrom": 2.322, "share_of_its_oxygens_on_Si": 0.27, "share_of_its_oxygens_on_Hf": 0.64}}, "Si_O_Si_bridges": 41, "oxygens_on_one_Si": 13, "O_O_bonds": 0}, "structure_from_the_learned_potentials": {"cell_angstrom": [10.5, 10.5, 29.0], "elements": "O O Si O Si O O O O O Si Si O O O O O O O Si O O Si O O O O O Si O O O O Si O Si O Si O O Si O O O Si O O O Si O Si Si Si Si Si O O O O O O O O O Si Si Si Si O Si O Si Hf O O O Hf Hf O O O O O O Hf Hf O O O O O O O O O O O O O O O Hf Hf O O Hf Hf O O Hf Hf O O O Hf O O Hf Hf Hf O Hf O O O O O Hf O O Hf Hf O Hf O O O O Hf Hf O O Hf Hf O O O Ga O O O Sm Ga Ga O Ga O O Ga Sm Ga O O O", "tags": "00010011011110000011101100110101000001010110010010111111110011111000000011221221212122212111122122222211211112222122112211212112221121111212111211111111111111111111", "positions_angstrom": [[3.497, 2.172, 6.331], [4.709, 10.22, 8.658], [0.591, 2.062, 8.693], [7.479, 2.615, 9.191], [2.102, 1.363, 6.341], [1.678, 7.81, 5.234], [0.797, 2.03, 10.283], [2.682, 3.698, 11.075], [9.574, 1.588, 8.35], [8.411, 0.644, 10.66], [6.276, 3.597, 9.433], [10.368, 6.508, 12.119], [5.728, 3.848, 10.85], [1.025, 2.388, 5.676], [9.637, 4.157, 6.424], [4.038, 8.484, 5.886], [7.383, 0.137, 8.3], [5.687, 0.768, 6.491], [5.228, 8.028, 10.476], [2.743, 5.132, 11.839], [9.748, 6.374, 10.614], [10.448, 8.305, 8.966], [4.587, 0.944, 9.728], [7.025, 6.648, 11.947], [1.365, 6.654, 7.614], [8.922, 6.267, 8.045], [7.84, 7.95, 9.751], [2.411, 7.953, 9.869], [2.509, 8.99, 5.992], [7.414, 0.865, 15.797], [2.26, 10.498, 5.466], [3.225, 1.195, 10.506], [4.19, 7.248, 8.262], [8.236, 1.189, 9.168], [9.948, 6.637, 5.699], [6.011, 10.142, 7.633], [7.526, 5.428, 6.005], [3.916, 7.308, 9.867], [5.747, 3.474, 6.406], [7.256, 1.227, 12.93], [4.978, 2.168, 6.946], [9.374, 5.947, 13.276], [10.019, 2.263, 14.286], [4.911, 2.234, 8.589], [9.001, 5.64, 6.553], [6.964, 9.295, 11.85], [5.216, 6.1, 6.366], [1.629, 1.094, 7.89], [0.885, 1.396, 14.009], [0.963, 3.523, 8.053], [7.105, 0.37, 11.609], [9.239, 7.226, 9.331], [6.157, 10.42, 16.426], [2.119, 2.203, 11.208], [6.782, 7.917, 11.008], [3.726, 5.985, 10.8], [3.555, 5.056, 13.227], [1.792, 1.915, 12.742], [6.573, 4.87, 8.459], [2.074, 9.091, 7.544], [8.324, 3.278, 16.272], [5.796, 0.898, 10.764], [0.186, 8.073, 12.463], [4.7, 0.519, 16.11], [10.265, 9.012, 13.73], [6.244, 4.941, 6.852], [4.938, 7.596, 6.894], [1.471, 7.997, 8.539], [6.199, 8.6, 7.166], [1.042, 6.544, 6.015], [1.518, 5.007, 5.731], [0.704, 3.779, 6.451], [8.044, 2.231, 14.431], [8.096, 10.128, 20.156], [6.404, 6.5, 21.951], [9.904, 3.977, 21.761], [6.278, 3.584, 19.665], [8.153, 5.384, 22.243], [8.149, 9.264, 23.697], [8.188, 2.635, 19.558], [6.404, 3.975, 21.76], [6.25, 8.899, 15.895], [2.903, 6.499, 21.953], [1.182, 0.028, 20.079], [4.653, 5.385, 22.243], [1.152, 0.137, 22.229], [8.156, 6.825, 23.763], [8.3, 5.271, 20.097], [9.902, 1.256, 21.943], [10.169, 2.634, 17.8], [9.791, 0.213, 18.12], [9.754, 5.14, 17.988], [4.679, 5.172, 20.08], [4.651, 9.265, 23.701], [4.653, 6.824, 23.766], [1.113, 5.201, 20.096], [6.4, 9.228, 21.748], [4.651, 4.011, 23.712], [9.903, 6.502, 21.941], [4.651, 1.569, 23.758], [9.903, 9.231, 21.746], [6.404, 7.974, 23.334], [8.117, 6.378, 18.275], [4.68, 10.032, 20.023], [2.903, 9.225, 21.747], [9.908, 9.286, 19.604], [9.941, 3.921, 19.633], [1.146, 2.648, 19.86], [2.816, 4.967, 18.117], [1.152, 5.385, 22.242], [9.903, 7.972, 23.328], [1.154, 4.011, 23.714], [1.152, 1.568, 23.76], [1.118, 8.012, 19.68], [2.903, 7.974, 23.334], [2.902, 1.252, 21.942], [9.145, 7.982, 18.43], [6.22, 4.244, 16.349], [9.903, 2.718, 23.341], [6.402, 2.718, 23.34], [4.632, 2.588, 19.86], [1.091, 1.251, 18.386], [8.152, 4.011, 23.716], [1.449, 6.906, 17.03], [2.901, 3.975, 21.758], [6.426, 7.627, 18.952], [4.938, 6.072, 16.712], [4.651, 0.136, 22.228], [1.148, 6.824, 23.764], [6.402, 1.252, 21.945], [7.968, 6.899, 14.317], [2.972, 3.628, 19.586], [8.152, 1.569, 23.762], [2.86, 9.222, 19.635], [2.218, 9.984, 17.793], [4.348, 3.54, 15.825], [0.551, 8.666, 15.081], [1.151, 9.264, 23.7], [1.994, 8.596, 16.316], [8.152, 0.138, 22.228], [6.35, 2.694, 17.676], [6.717, 10.497, 17.977], [8.181, 1.63, 17.789], [2.903, 2.718, 23.338], [6.461, 5.06, 18.261], [5.98, 6.616, 14.231], [2.75, 2.235, 17.851], [3.503, 1.9, 16.194], [6.805, 3.845, 14.274], [0.973, 4.373, 15.525], [7.856, 6.107, 16.176], [2.801, 5.309, 15.847], [1.752, 6.453, 18.815], [5.138, 7.528, 15.571], [8.705, 8.699, 14.073], [6.424, 9.406, 19.622], [1.269, 5.707, 12.061], [3.497, 7.527, 18.811], [4.983, 6.416, 18.667], [5.684, 5.023, 12.705], [10.063, 4.045, 16.493], [0.201, 0.027, 13.41], [1.893, 1.25, 15.289], [3.375, 7.747, 15.229]]}, "structure_after_r2SCAN": {"cell_angstrom": [10.5, 10.5, 29.0], "elements": "O O Si O Si O O O O O Si Si O O O O O O O Si O O Si O O O O O Si O O O O Si O Si O Si O O Si O O O Si O O O Si O Si Si Si Si Si O O O O O O O O O Si Si Si Si O Si O Si Hf O O O Hf Hf O O O O O O Hf Hf O O O O O O O O O O O O O O O Hf Hf O O Hf Hf O O Hf Hf O O O Hf O O Hf Hf Hf O Hf O O O O O Hf O O Hf Hf O Hf O O O O Hf Hf O O Hf Hf O O O Ga O O O Sm Ga Ga O Ga O O Ga Sm Ga O O O", "tags": "00010011011110000011101100110101000001010110010010111111110011111000000011221221212122212111122122222211211112222122112211212112221121111212111211111111111111111111", "positions_angstrom": [[3.497, 2.172, 6.331], [4.709, 10.22, 8.658], [0.591, 2.062, 8.693], [7.484, 2.615, 9.21], [2.102, 1.363, 6.341], [1.678, 7.81, 5.234], [0.852, 2.036, 10.282], [2.688, 3.799, 10.932], [9.574, 1.588, 8.35], [8.457, 0.577, 10.628], [6.255, 3.579, 9.411], [10.437, 6.582, 12.034], [5.635, 3.704, 10.811], [1.025, 2.388, 5.676], [9.637, 4.157, 6.424], [4.038, 8.484, 5.886], [7.383, 0.137, 8.3], [5.687, 0.768, 6.491], [5.196, 8.209, 10.404], [2.807, 5.178, 11.791], [9.756, 6.362, 10.568], [10.448, 8.305, 8.966], [4.644, 0.927, 9.749], [6.869, 6.409, 11.411], [1.365, 6.654, 7.614], [8.922, 6.267, 8.045], [7.86, 8.039, 9.645], [2.411, 7.989, 9.858], [2.509, 8.99, 5.992], [7.744, 0.704, 15.714], [2.26, 10.498, 5.466], [3.298, 1.247, 10.512], [4.19, 7.248, 8.262], [8.236, 1.189, 9.168], [9.948, 6.637, 5.699], [6.011, 10.142, 7.633], [7.526, 5.428, 6.005], [3.924, 7.381, 9.861], [5.747, 3.474, 6.406], [7.37, 1.1, 12.91], [4.978, 2.168, 6.946], [9.413, 6.182, 13.232], [10.28, 2.017, 14.263], [4.911, 2.234, 8.589], [9.001, 5.64, 6.553], [7.056, 9.144, 11.854], [5.216, 6.1, 6.366], [1.629, 1.094, 7.89], [1.247, 1.352, 13.962], [0.963, 3.523, 8.053], [7.182, 0.228, 11.601], [9.234, 7.246, 9.309], [6.539, 10.228, 16.326], [2.203, 2.291, 11.158], [6.75, 7.874, 10.85], [3.774, 6.07, 10.796], [3.641, 5.034, 13.17], [2.02, 2.109, 12.734], [6.573, 4.87, 8.459], [2.074, 9.091, 7.544], [8.612, 3.101, 16.211], [5.86, 0.768, 10.766], [0.321, 8.143, 12.231], [5.063, 0.268, 15.994], [10.619, 9.031, 13.576], [6.244, 4.941, 6.852], [4.938, 7.596, 6.894], [1.471, 7.997, 8.539], [6.199, 8.6, 7.166], [1.042, 6.544, 6.015], [1.518, 5.007, 5.731], [0.704, 3.779, 6.451], [8.311, 2.058, 14.352], [8.468, 9.957, 20.015], [6.777, 6.31, 21.825], [10.277, 3.787, 21.635], [6.626, 3.392, 19.564], [8.526, 5.195, 22.117], [8.522, 9.074, 23.571], [8.549, 2.454, 19.436], [6.776, 3.786, 21.633], [6.705, 8.7, 15.767], [3.276, 6.31, 21.826], [1.561, -0.148, 19.937], [5.026, 5.196, 22.117], [1.525, -0.053, 22.103], [8.529, 6.635, 23.637], [8.664, 5.072, 19.998], [10.275, 1.067, 21.817], [10.518, 2.451, 17.665], [10.165, 0.023, 17.98], [10.12, 4.968, 17.9], [5.037, 4.988, 19.943], [5.024, 9.075, 23.574], [5.026, 6.634, 23.64], [1.487, 5.02, 19.97], [6.773, 9.038, 21.621], [5.024, 3.821, 23.586], [10.276, 6.312, 21.815], [5.024, 1.379, 23.631], [10.276, 9.041, 21.619], [6.777, 7.785, 23.207], [8.473, 6.21, 18.233], [5.048, 9.839, 19.888], [3.276, 9.036, 21.62], [10.29, 9.114, 19.486], [10.31, 3.73, 19.522], [1.501, 2.466, 19.728], [3.168, 4.786, 17.987], [1.525, 5.195, 22.116], [10.276, 7.783, 23.202], [1.527, 3.821, 23.588], [1.525, 1.379, 23.634], [1.495, 7.83, 19.554], [3.276, 7.784, 23.208], [3.275, 1.062, 21.815], [9.513, 7.807, 18.337], [6.535, 4.003, 16.284], [10.276, 2.528, 23.215], [6.776, 2.528, 23.213], [4.984, 2.411, 19.791], [1.461, 1.084, 18.245], [8.524, 3.821, 23.589], [1.787, 6.765, 16.898], [3.274, 3.786, 21.632], [6.783, 7.441, 18.842], [5.325, 5.888, 16.534], [5.024, -0.054, 22.101], [1.521, 6.634, 23.637], [6.775, 1.062, 21.819], [8.304, 7.186, 14.555], [3.331, 3.453, 19.474], [8.525, 1.379, 23.635], [3.228, 9.041, 19.499], [2.566, 9.805, 17.638], [4.686, 3.325, 15.69], [0.914, 8.414, 14.829], [1.524, 9.074, 23.573], [2.293, 8.445, 16.159], [8.526, -0.051, 22.102], [6.651, 2.473, 17.599], [7.079, 10.282, 17.87], [8.548, 1.423, 17.712], [3.276, 2.528, 23.211], [6.816, 4.873, 18.153], [6.467, 6.706, 14.042], [3.154, 2.042, 17.767], [3.902, 1.688, 16.118], [7.101, 3.685, 14.241], [1.167, 4.202, 15.33], [8.26, 6.063, 16.18], [3.062, 5.122, 15.637], [2.119, 6.275, 18.682], [5.476, 7.375, 15.445], [9.078, 8.972, 14.048], [6.79, 9.209, 19.527], [1.322, 5.74, 12.05], [3.873, 7.348, 18.67], [5.343, 6.224, 18.52], [5.883, 4.934, 12.678], [10.33, 3.887, 16.396], [0.826, -0.06, 13.265], [2.257, 1.173, 15.233], [3.742, 7.675, 15.122]]}, "notes_on_the_results": {"known_limit": "Where our DFT code holds a lanthanide's 4f shell in the core, it uses pslibrary's PAW files with an added f projector. That projector was set by agreement with VASP, so a repeat in VASP isn't wholly independent. "}, "run_times": ["melt and quench of 2 cells with the learned potential PET-MAD, 64 runs (164 atoms): 2,119 to 5,181 s each on 4 vCPUs (AMD EPYC, Intel Xeon).", "r²SCAN relaxation in our DFT code, 128 runs (164 atoms): 123 to 855 s each on 16 vCPUs (AMD EPYC, Intel Xeon).", "HSE06 single point in our DFT code, 4 runs (164 atoms): 440 to 937 s each on 16 vCPUs (AMD EPYC, Intel Xeon)."]}